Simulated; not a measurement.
{"material": "amorphous Dy₀.₈Zr₀.₂O₁.₆ on GaN", "family": "amorphous insulators on GaN and silicon carbide", "design": {"channel": "GaN", "host": "Dy", "guest": "Zr", "share": 0.2, "nitrogen": 0}, "what": "one periodic stack of amorphous Dy₀.₈Zr₀.₂O₁.₆ and GaN(0001), with two interfaces", "formula": "Dy32Ga120Zr8H18N120O73", "method": "Quenched from the melt with the learned potential PET-MAD, and partly relaxed in r²SCAN (our DFT code) with the channel's inner planes held. The barriers use this stack's line-up, HSE06 edges for the channel, and dielectric-dependent PBE0 edges for the vibrating glass. The channel is two mirrored halves, whose backs are capped with hydrogen and face each other across a gap.", "check_against_measurements": {"summary": "Barriers for holes were compared with 18 photoemission values from three groups, mostly of simple oxides on GaN. A change of insulator within one group's values was 0.63 eV off, against 1.03 eV for predicting no change, but among the metal oxides alone it was hardly better than predicting no change. Barriers for electrons failed the same check (1.6 eV off, no better than no change), and oxynitrides, the interface's own dipole and the other properties are unchecked.", "properties": {"barrier for holes": {"bar": "missed, with an error in a change of 0.63 eV, where 0.5 was allowed and predicting no change gives 1.03", "least_change_taken_as_resolved": "0.65 eV"}}, "failed": {"barrier for electrons": "an error in a change of 1.63 eV, against a bar of 0.50 and 1.60 for predicting no change"}}, "known_limit": "Against 12 measured cases on GaN and SiC, ten of this method's conduction edges were within about 0.8 eV, as often high as low. MgO's was about 3 eV too low, and that of an oxide of Al and Ti 1.5 eV too high. So a change in the barrier for electrons between insulators was no better than predicting none. Where our DFT code holds a lanthanide's 4f shell in the core, it uses pslibrary's PAW files with an added f projector. That projector was set by agreement with VASP, so a repeat in VASP isn't wholly independent.", "caveats": ["The learned potential treated Dy as Y. DFT has Dy with its 4f shell in the core, so the edges leave out any 4f levels.", "By our own rule, a cell is partly crystallised if its cations' strongest Bragg peak is over half a perfect crystal's. Glassy ones have 0.15 to 0.4 of it, and some lie between.", "The hybrid's gaps of these glasses can miss those of real films by about 2 eV either way. Silica's is 9.9 eV against a measured 8.9 (Afanas'ev and Stesmans, 2000), and MgO's barriers on GaN are 2.3 eV for holes and 0.1 for electrons, against a measured 1.2 and 2.8 (Supardan and colleagues, 2019)."], "quench_ps": 13.8, "partly_crystallised": false, "strongest_bragg_peak_of_the_cations": 0.255, "barriers_ev": {"electrons": 1.42, "holes": 1.289}, "r2scan_gap_at_one_k_point_ev": 2.306, "largest_force_left_ev_angstrom": 0.108, "structure_from_learned_potential": {"lattice_angstrom": [[9.567, 5.524, 0.0], [-9.567, 5.524, 0.0], [0.0, 0.0, 45.392]], "sites_fractional": [["Ga", 0.0077, 0.5039, 0.6197], ["Ga", 0.1715, 0.8361, 0.6164], ["Ga", 0.0015, 0.0039, 0.6188], ["Ga", 0.1773, 0.3357, 0.6188], ["Ga", 0.3337, 0.6682, 0.6188], ["Ga", 0.3399, 0.1689, 0.6192], ["Ga", 0.5037, 0.5088, 0.6173], ["Ga", 0.6719, 0.8418, 0.6165], ["Ga", 0.5056, 0.0034, 0.6174], ["Ga", 0.6707, 0.3366, 0.6181], ["Ga", 0.842, 0.6693, 0.6159], ["Ga", 0.8423, 0.1777, 0.6202], ["N", 0.1688, 0.6683, 0.6037], ["N", 0.3391, 0.0042, 0.6037], ["N", 0.1718, 0.1666, 0.6045], ["N", 0.3365, 0.5051, 0.6035], ["N", 0.5013, 0.8337, 0.6038], ["N", 0.5033, 0.3384, 0.6048], ["N", 0.6741, 0.6738, 0.6038], ["N", 0.8386, 0.0089, 0.6043], ["N", 0.6736, 0.1711, 0.6042], ["N", 0.84, 0.5002, 0.6039], ["N", 0.0053, 0.8398, 0.6035], ["N", 0.0101, 0.3395, 0.605], ["Ga", 0.1666, 0.666, 0.5609], ["Ga", 0.3343, 0.001, 0.5608], ["Ga", 0.1674, 0.1666, 0.5614], ["Ga", 0.3332, 0.5006, 0.5609], ["Ga", 0.4995, 0.8329, 0.5609], ["Ga", 0.5002, 0.3336, 0.5613], ["Ga", 0.6674, 0.6675, 0.5607], ["Ga", 0.8345, 0.002, 0.5611], ["Ga", 0.6682, 0.1673, 0.5612], ["Ga", 0.8346, 0.4994, 0.5609], ["Ga", 0.0008, 0.8348, 0.5607], ["Ga", 0.0013, 0.3342, 0.5617], ["N", 0.0, 0.5, 0.5468], ["N", 0.1667, 0.8333, 0.5468], ["N", 0.0, 0.0, 0.5468], ["N", 0.1667, 0.3333, 0.5468], ["N", 0.3333, 0.6667, 0.5468], ["N", 0.3333, 0.1667, 0.5468], ["N", 0.5, 0.5, 0.5468], ["N", 0.6667, 0.8333, 0.5468], ["N", 0.5, 0.0, 0.5468], ["N", 0.6667, 0.3333, 0.5468], ["N", 0.8333, 0.6667, 0.5468], ["N", 0.8333, 0.1667, 0.5468], ["Ga", 0.0, 0.5, 0.5037], ["Ga", 0.1667, 0.8333, 0.5037], ["Ga", 0.0, 0.0, 0.5037], ["Ga", 0.1667, 0.3333, 0.5037], ["Ga", 0.3333, 0.6667, 0.5037], ["Ga", 0.3333, 0.1667, 0.5037], ["Ga", 0.5, 0.5, 0.5037], ["Ga", 0.6667, 0.8333, 0.5037], ["Ga", 0.5, 0.0, 0.5037], ["Ga", 0.6667, 0.3333, 0.5037], ["Ga", 0.8333, 0.6667, 0.5037], ["Ga", 0.8333, 0.1667, 0.5037], ["N", 0.1667, 0.6667, 0.4896], ["N", 0.3333, 1.0, 0.4896], ["N", 0.1667, 0.1667, 0.4896], ["N", 0.3333, 0.5, 0.4896], ["N", 0.5, 0.8333, 0.4896], ["N", 0.5, 0.3333, 0.4896], ["N", 0.6667, 0.6667, 0.4896], ["N", 0.8333, 1.0, 0.4896], ["N", 0.6667, 0.1667, 0.4896], ["N", 0.8333, 0.5, 0.4896], ["N", 0.0, 0.8333, 0.4896], ["N", 1.0, 0.3333, 0.4896], ["Ga", 0.1667, 0.6667, 0.4465], ["Ga", 0.3333, 1.0, 0.4465], ["Ga", 0.1667, 0.1667, 0.4465], ["Ga", 0.3333, 0.5, 0.4465], ["Ga", 0.5, 0.8333, 0.4465], ["Ga", 0.5, 0.3333, 0.4465], ["Ga", 0.6667, 0.6667, 0.4465], ["Ga", 0.8333, 1.0, 0.4465], ["Ga", 0.6667, 0.1667, 0.4465], ["Ga", 0.8333, 0.5, 0.4465], ["Ga", 0.0, 0.8333, 0.4465], ["Ga", 1.0, 0.3333, 0.4465], ["N", 0.0, 0.5, 0.4324], ["N", 0.1667, 0.8333, 0.4324], ["N", 0.0, 0.0, 0.4324], ["N", 0.1667, 0.3333, 0.4324], ["N", 0.3333, 0.6667, 0.4324], ["N", 0.3333, 0.1667, 0.4324], ["N", 0.5, 0.5, 0.4324], ["N", 0.6667, 0.8333, 0.4324], ["N", 0.5, 0.0, 0.4324], ["N", 0.6667, 0.3333, 0.4324], ["N", 0.8333, 0.6667, 0.4324], ["N", 0.8333, 0.1667, 0.4324], ["Ga", 0.0, 0.5, 0.3893], ["Ga", 0.1667, 0.8333, 0.3893], ["Ga", 0.0, 0.0, 0.3893], ["Ga", 0.1667, 0.3333, 0.3893], ["Ga", 0.3333, 0.6667, 0.3893], ["Ga", 0.3333, 0.1667, 0.3893], ["Ga", 0.5, 0.5, 0.3893], ["Ga", 0.6667, 0.8333, 0.3893], ["Ga", 0.5, 0.0, 0.3893], ["Ga", 0.6667, 0.3333, 0.3893], ["Ga", 0.8333, 0.6667, 0.3893], ["Ga", 0.8333, 0.1667, 0.3893], ["N", 0.1667, 0.6667, 0.3752], ["N", 0.3333, 1.0, 0.3752], ["N", 0.1667, 0.1667, 0.3752], ["N", 0.3333, 0.5, 0.3752], ["N", 0.5, 0.8333, 0.3752], ["N", 0.5, 0.3333, 0.3752], ["N", 0.6667, 0.6667, 0.3752], ["N", 0.8333, 1.0, 0.3752], ["N", 0.6667, 0.1667, 0.3752], ["N", 0.8333, 0.5, 0.3752], ["N", 0.0, 0.8333, 0.3752], ["N", 1.0, 0.3333, 0.3752], ["H", 0.3333, 1.0, 0.3527], ["H", 0.1667, 0.1667, 0.3527], ["H", 0.3333, 0.5, 0.3527], ["H", 0.5, 0.8333, 0.3527], ["H", 0.6667, 0.6667, 0.3527], ["H", 0.6667, 0.1667, 0.3527], ["H", 0.8333, 0.5, 0.3527], ["H", 0.0, 0.8333, 0.3527], ["H", 1.0, 0.3333, 0.3527], ["Ga", 0.0024, 0.5051, 1.0], ["Ga", 0.1695, 0.8321, 0.9999], ["Ga", 0.002, 0.9982, 0.9986], ["Ga", 0.167, 0.3327, 0.0009], ["Ga", 0.3326, 0.667, 0.0009], ["Ga", 0.3325, 0.1677, 0.0021], ["Ga", 0.4982, 0.4951, 0.0018], ["Ga", 0.6681, 0.8353, 0.0011], ["Ga", 0.5026, 0.0016, 0.0002], ["Ga", 0.6691, 0.3318, 0.0005], ["Ga", 0.8232, 0.6576, 0.9988], ["Ga", 0.8347, 0.1682, 0.9998], ["N", 0.168, 0.6683, 0.0148], ["N", 0.3334, 0.9991, 0.0142], ["N", 0.1639, 0.1644, 0.0147], ["N", 0.3331, 0.4995, 0.0146], ["N", 0.5007, 0.835, 0.0144], ["N", 0.502, 0.331, 0.015], ["N", 0.6642, 0.6659, 0.0145], ["N", 0.837, 0.0021, 0.0136], ["N", 0.6687, 0.166, 0.0144], ["N", 0.834, 0.4996, 0.0142], ["N", 0.9972, 0.8273, 0.0121], ["N", 0.9999, 0.3356, 0.0139], ["Ga", 0.1667, 0.6669, 0.0575], ["Ga", 0.3334, 0.9995, 0.0572], ["Ga", 0.1657, 0.1661, 0.0574], ["Ga", 0.3332, 0.4999, 0.0574], ["Ga", 0.5001, 0.8337, 0.0573], ["Ga", 0.5007, 0.333, 0.0577], ["Ga", 0.6669, 0.6668, 0.0574], ["Ga", 0.8344, 0.0008, 0.0569], ["Ga", 0.6671, 0.1666, 0.0573], ["Ga", 0.8338, 0.5002, 0.0571], ["Ga", 0.9995, 0.8323, 0.0562], ["Ga", 0.9998, 0.3337, 0.057], ["N", 0.0, 0.5, 0.0713], ["N", 0.1667, 0.8333, 0.0713], ["N", 0.0, 0.0, 0.0713], ["N", 0.1667, 0.3333, 0.0713], ["N", 0.3333, 0.6667, 0.0713], ["N", 0.3333, 0.1667, 0.0713], ["N", 0.5, 0.5, 0.0713], ["N", 0.6667, 0.8333, 0.0713], ["N", 0.5, 0.0, 0.0713], ["N", 0.6667, 0.3333, 0.0713], ["N", 0.8333, 0.6667, 0.0713], ["N", 0.8333, 0.1667, 0.0713], ["Ga", 0.0, 0.5, 0.1144], ["Ga", 0.1667, 0.8333, 0.1144], ["Ga", 0.0, 0.0, 0.1144], ["Ga", 0.1667, 0.3333, 0.1144], ["Ga", 0.3333, 0.6667, 0.1144], ["Ga", 0.3333, 0.1667, 0.1144], ["Ga", 0.5, 0.5, 0.1144], ["Ga", 0.6667, 0.8333, 0.1144], ["Ga", 0.5, 0.0, 0.1144], ["Ga", 0.6667, 0.3333, 0.1144], ["Ga", 0.8333, 0.6667, 0.1144], ["Ga", 0.8333, 0.1667, 0.1144], ["N", 0.1667, 0.6667, 0.1285], ["N", 0.3333, 1.0, 0.1285], ["N", 0.1667, 0.1667, 0.1285], ["N", 0.3333, 0.5, 0.1285], ["N", 0.5, 0.8333, 0.1285], ["N", 0.5, 0.3333, 0.1285], ["N", 0.6667, 0.6667, 0.1285], ["N", 0.8333, 1.0, 0.1285], ["N", 0.6667, 0.1667, 0.1285], ["N", 0.8333, 0.5, 0.1285], ["N", 0.0, 0.8333, 0.1285], ["N", 1.0, 0.3333, 0.1285], ["Ga", 0.1667, 0.6667, 0.1716], ["Ga", 0.3333, 1.0, 0.1716], ["Ga", 0.1667, 0.1667, 0.1716], ["Ga", 0.3333, 0.5, 0.1716], ["Ga", 0.5, 0.8333, 0.1716], ["Ga", 0.5, 0.3333, 0.1716], ["Ga", 0.6667, 0.6667, 0.1716], ["Ga", 0.8333, 1.0, 0.1716], ["Ga", 0.6667, 0.1667, 0.1716], ["Ga", 0.8333, 0.5, 0.1716], ["Ga", 0.0, 0.8333, 0.1716], ["Ga", 1.0, 0.3333, 0.1716], ["N", 0.0, 0.5, 0.1858], ["N", 0.1667, 0.8333, 0.1858], ["N", 0.0, 0.0, 0.1858], ["N", 0.1667, 0.3333, 0.1858], ["N", 0.3333, 0.6667, 0.1858], ["N", 0.3333, 0.1667, 0.1858], ["N", 0.5, 0.5, 0.1858], ["N", 0.6667, 0.8333, 0.1858], ["N", 0.5, 0.0, 0.1858], ["N", 0.6667, 0.3333, 0.1858], ["N", 0.8333, 0.6667, 0.1858], ["N", 0.8333, 0.1667, 0.1858], ["Ga", 0.0, 0.5, 0.2289], ["Ga", 0.1667, 0.8333, 0.2289], ["Ga", 0.0, 0.0, 0.2289], ["Ga", 0.1667, 0.3333, 0.2289], ["Ga", 0.3333, 0.6667, 0.2289], ["Ga", 0.3333, 0.1667, 0.2289], ["Ga", 0.5, 0.5, 0.2289], ["Ga", 0.6667, 0.8333, 0.2289], ["Ga", 0.5, 0.0, 0.2289], ["Ga", 0.6667, 0.3333, 0.2289], ["Ga", 0.8333, 0.6667, 0.2289], ["Ga", 0.8333, 0.1667, 0.2289], ["N", 0.1667, 0.6667, 0.243], ["N", 0.3333, 1.0, 0.243], ["N", 0.1667, 0.1667, 0.243], ["N", 0.3333, 0.5, 0.243], ["N", 0.5, 0.8333, 0.243], ["N", 0.5, 0.3333, 0.243], ["N", 0.6667, 0.6667, 0.243], ["N", 0.8333, 1.0, 0.243], ["N", 0.6667, 0.1667, 0.243], ["N", 0.8333, 0.5, 0.243], ["N", 0.0, 0.8333, 0.243], ["N", 1.0, 0.3333, 0.243], ["H", 0.3333, 1.0, 0.2654], ["H", 0.1667, 0.1667, 0.2654], ["H", 0.3333, 0.5, 0.2654], ["H", 0.5, 0.8333, 0.2654], ["H", 0.6667, 0.6667, 0.2654], ["H", 0.6667, 0.1667, 0.2654], ["H", 0.8333, 0.5, 0.2654], ["H", 0.0, 0.8333, 0.2654], ["H", 1.0, 0.3333, 0.2654], ["O", 0.3481, 0.1605, 0.6611], ["O", 0.3532, 0.6851, 0.7834], ["Dy", 0.3193, 0.5243, 0.7476], ["Dy", 0.8369, 0.4973, 0.686], ["O", 0.2392, 0.1631, 0.7846], ["Dy", 0.3086, 0.477, 0.8758], ["O", 0.3177, 0.1627, 0.9617], ["O", 0.5291, 0.5377, 0.9044], ["O", 0.2438, 0.3366, 0.7191], ["O", 0.6292, 0.8888, 0.7804], ["O", 0.2296, 0.9635, 0.8457], ["Dy", 0.4517, 0.8764, 0.7533], ["O", 0.7021, 0.7281, 0.8042], ["O", 0.7538, 0.3307, 0.7203], ["O", 0.175, 0.5506, 0.7165], ["O", 0.6805, 0.3382, 0.9599], ["O", 0.8748, 0.2046, 0.6605], ["O", 0.5529, 0.1133, 0.771], ["O", 0.3379, 0.6745, 0.9607], ["Dy", 0.3458, 0.0968, 0.7569], ["O", 0.4946, 0.2863, 0.8278], ["O", 0.155, 0.3246, 0.9606], ["O", 0.1869, 0.839, 0.9574], ["O", 0.4312, 0.7174, 0.8978], ["O", 0.9569, 0.0366, 0.8496], ["Dy", 0.3998, 0.3558, 0.6859], ["O", 0.652, 0.8545, 0.8483], ["Dy", 0.6367, 0.4198, 0.7475], ["Dy", 0.2378, 0.7024, 0.9218], ["Dy", 0.9756, 0.78, 0.9344], ["O", 0.8763, 0.3466, 0.9043], ["O", 0.5576, 0.0915, 0.8554], ["O", 0.4969, 0.4825, 0.9612], ["Dy", 0.0923, 0.1735, 0.7529], ["Zr", 0.708, 0.7787, 0.7534], ["O", 0.1503, 0.0256, 0.7286], ["O", 0.26, 0.8795, 0.7683], ["O", 0.3199, 0.6789, 0.6596], ["Dy", 0.2112, 0.8021, 0.8152], ["Dy", 0.1991, 0.2028, 0.9268], ["O", 0.7922, 0.6505, 0.7568], ["O", 0.3872, 0.9328, 0.9032], ["Zr", 0.5221, 0.909, 0.8732], ["Dy", 0.7683, 0.1857, 0.75], ["O", 0.5056, 0.537, 0.6573], ["Dy", 0.4985, 0.8312, 0.684], ["Dy", 0.6523, 0.2247, 0.8161], ["O", 0.8467, 0.6575, 0.6561], ["O", 0.1709, 0.8321, 0.6569], ["Dy", 0.0359, 0.9072, 0.8669], ["Zr", 0.1757, 0.6967, 0.6886], ["Dy", 0.6812, 0.673, 0.8718], ["Zr", 0.017, 0.3638, 0.9372], ["Zr", 0.3417, 0.0233, 0.9374], ["Zr", 0.9133, 0.5248, 0.873], ["Dy", 0.7, 0.6867, 0.6785], ["Dy", 0.0794, 0.3601, 0.6884], ["Dy", 0.6725, 0.1798, 0.9271], ["O", 0.6792, 0.8585, 0.6582], ["Dy", 0.834, 0.988, 0.9315], ["O", 0.7919, 0.6288, 0.958], ["Dy", 0.3542, 0.3553, 0.8078], ["O", 0.5014, 0.2261, 0.9145], ["O", 0.395, 0.7975, 0.8381], ["O", 0.944, 0.1941, 0.7228], ["O", 0.7525, 0.5139, 0.8976], ["O", 0.6731, 0.3354, 0.6586], ["O", 0.9994, 0.9807, 0.9578], ["O", 0.8421, 0.3431, 0.8463], ["O", 0.8378, 0.1784, 0.9581], ["O", 0.1707, 0.4878, 0.909], ["O", 0.2952, 0.2789, 0.8832], ["Dy", 0.0226, 0.8203, 0.7501], ["O", 0.5052, 0.0281, 0.9596], ["O", 0.0051, 0.1847, 0.9112], ["O", 0.9939, 0.0029, 0.6603], ["O", 0.5185, 0.0025, 0.6574], ["O", 0.119, 0.3637, 0.8468], ["O", 0.0233, 0.5127, 0.6624], ["O", 0.4793, 0.4722, 0.7701], ["O", 0.0455, 0.5963, 0.8328], ["O", 0.847, 0.1805, 0.798], ["O", 0.3422, 0.8636, 0.7093], ["O", 0.805, 0.8438, 0.7142], ["Zr", 0.6221, 0.4458, 0.9324], ["O", 0.4593, 0.555, 0.8384], ["Dy", 0.8279, 0.6159, 0.8051], ["Dy", 0.1576, 0.9884, 0.6814], ["O", 0.8612, 0.6726, 0.8526], ["O", 0.8488, 0.8285, 0.9026], ["O", 0.7778, 0.4072, 0.7854], ["O", 0.6422, 0.0238, 0.7156], ["O", 0.6409, 0.5076, 0.7054], ["Dy", 0.5028, 0.6636, 0.9392], ["Dy", 0.8294, 0.9722, 0.8104], ["Dy", 0.3951, 0.1518, 0.8676], ["O", 0.5177, 0.7232, 0.729], ["O", 0.0191, 0.7904, 0.7971], ["O", 0.1667, 0.374, 0.7803], ["O", 0.017, 0.7058, 0.7092], ["O", 0.1748, 0.0019, 0.9089], ["O", 0.2108, 0.334, 0.6585], ["Dy", 0.0206, 0.4047, 0.8104], ["O", 0.052, 0.6898, 0.8987], ["Zr", 0.5069, 0.7282, 0.8141], ["O", 0.9058, 0.9517, 0.7668], ["Dy", 0.8385, 0.0315, 0.6879], ["Dy", 0.57, 0.1644, 0.6891], ["Dy", 0.9228, 0.2052, 0.8696], ["O", 0.6699, 0.8406, 0.9605], ["O", 0.0262, 0.5237, 0.9594], ["O", 0.4599, 0.2332, 0.7201], ["O", 0.7059, 0.0312, 0.8992]]}, "structure_after_r2scan": {"lattice_angstrom": [[9.567, 5.524, 0.0], [-9.567, 5.524, 0.0], [0.0, 0.0, 45.392]], "sites_fractional": [["Ga", 0.0046, 0.5011, 0.6197], ["Ga", 0.1687, 0.8343, 0.617], ["Ga", 0.9993, 0.0015, 0.6192], ["Ga", 0.1749, 0.3337, 0.6187], ["Ga", 0.3308, 0.6662, 0.6185], ["Ga", 0.3375, 0.1669, 0.6189], ["Ga", 0.501, 0.5071, 0.6176], ["Ga", 0.6693, 0.8387, 0.6168], ["Ga", 0.5038, 0.0004, 0.6177], ["Ga", 0.6672, 0.3327, 0.6183], ["Ga", 0.8388, 0.6658, 0.6163], ["Ga", 0.8401, 0.1752, 0.62], ["N", 0.1657, 0.6669, 0.6038], ["N", 0.3371, 0.0017, 0.604], ["N", 0.1693, 0.1642, 0.6045], ["N", 0.3343, 0.5033, 0.6034], ["N", 0.4994, 0.8314, 0.6038], ["N", 0.5011, 0.337, 0.6048], ["N", 0.6719, 0.6715, 0.6039], ["N", 0.8365, 0.0061, 0.6045], ["N", 0.6711, 0.1682, 0.6042], ["N", 0.8369, 0.497, 0.604], ["N", 0.0022, 0.8369, 0.6039], ["N", 0.0082, 0.3377, 0.6049], ["Ga", 0.1661, 0.6661, 0.561], ["Ga", 0.334, 0.0006, 0.5611], ["Ga", 0.167, 0.1662, 0.5614], ["Ga", 0.333, 0.5005, 0.5609], ["Ga", 0.4994, 0.8327, 0.5609], ["Ga", 0.5, 0.3337, 0.5614], ["Ga", 0.6672, 0.6673, 0.5609], ["Ga", 0.8343, 0.0016, 0.5613], ["Ga", 0.6678, 0.1669, 0.5613], ["Ga", 0.8342, 0.499, 0.5611], ["Ga", 0.0004, 0.8345, 0.561], ["Ga", 0.0012, 0.3342, 0.5617], ["N", 0.0, 0.5, 0.5468], ["N", 0.1667, 0.8333, 0.5468], ["N", 0.0, 0.0, 0.5468], ["N", 0.1667, 0.3333, 0.5468], ["N", 0.3333, 0.6667, 0.5468], ["N", 0.3333, 0.1667, 0.5468], ["N", 0.5, 0.5, 0.5468], ["N", 0.6667, 0.8333, 0.5468], ["N", 0.5, 0.0, 0.5468], ["N", 0.6667, 0.3333, 0.5468], ["N", 0.8333, 0.6667, 0.5468], ["N", 0.8333, 0.1667, 0.5468], ["Ga", 0.0, 0.5, 0.5037], ["Ga", 0.1667, 0.8333, 0.5037], ["Ga", 0.0, 0.0, 0.5037], ["Ga", 0.1667, 0.3333, 0.5037], ["Ga", 0.3333, 0.6667, 0.5037], ["Ga", 0.3333, 0.1667, 0.5037], ["Ga", 0.5, 0.5, 0.5037], ["Ga", 0.6667, 0.8333, 0.5037], ["Ga", 0.5, 0.0, 0.5037], ["Ga", 0.6667, 0.3333, 0.5037], ["Ga", 0.8333, 0.6667, 0.5037], ["Ga", 0.8333, 0.1667, 0.5037], ["N", 0.1667, 0.6667, 0.4896], ["N", 0.3333, 1.0, 0.4896], ["N", 0.1667, 0.1667, 0.4896], ["N", 0.3333, 0.5, 0.4896], ["N", 0.5, 0.8333, 0.4896], ["N", 0.5, 0.3333, 0.4896], ["N", 0.6667, 0.6667, 0.4896], ["N", 0.8333, 1.0, 0.4896], ["N", 0.6667, 0.1667, 0.4896], ["N", 0.8333, 0.5, 0.4896], ["N", 0.0, 0.8333, 0.4896], ["N", 1.0, 0.3333, 0.4896], ["Ga", 0.1667, 0.6667, 0.4465], ["Ga", 0.3333, 1.0, 0.4465], ["Ga", 0.1667, 0.1667, 0.4465], ["Ga", 0.3333, 0.5, 0.4465], ["Ga", 0.5, 0.8333, 0.4465], ["Ga", 0.5, 0.3333, 0.4465], ["Ga", 0.6667, 0.6667, 0.4465], ["Ga", 0.8333, 1.0, 0.4465], ["Ga", 0.6667, 0.1667, 0.4465], ["Ga", 0.8333, 0.5, 0.4465], ["Ga", 0.0, 0.8333, 0.4465], ["Ga", 1.0, 0.3333, 0.4465], ["N", 0.0, 0.5, 0.4324], ["N", 0.1667, 0.8333, 0.4324], ["N", 0.0, 0.0, 0.4324], ["N", 0.1667, 0.3333, 0.4324], ["N", 0.3333, 0.6667, 0.4324], ["N", 0.3333, 0.1667, 0.4324], ["N", 0.5, 0.5, 0.4324], ["N", 0.6667, 0.8333, 0.4324], ["N", 0.5, 0.0, 0.4324], ["N", 0.6667, 0.3333, 0.4324], ["N", 0.8333, 0.6667, 0.4324], ["N", 0.8333, 0.1667, 0.4324], ["Ga", 0.0, 0.5, 0.3893], ["Ga", 0.1667, 0.8333, 0.3893], ["Ga", 0.0, 0.0, 0.3893], ["Ga", 0.1667, 0.3333, 0.3893], ["Ga", 0.3333, 0.6667, 0.3893], ["Ga", 0.3333, 0.1667, 0.3893], ["Ga", 0.5, 0.5, 0.3893], ["Ga", 0.6667, 0.8333, 0.3893], ["Ga", 0.5, 0.0, 0.3893], ["Ga", 0.6667, 0.3333, 0.3893], ["Ga", 0.8333, 0.6667, 0.3893], ["Ga", 0.8333, 0.1667, 0.3893], ["N", 0.1667, 0.6667, 0.3752], ["N", 0.3333, 1.0, 0.3752], ["N", 0.1667, 0.1667, 0.3752], ["N", 0.3333, 0.5, 0.3752], ["N", 0.5, 0.8333, 0.3752], ["N", 0.5, 0.3333, 0.3752], ["N", 0.6667, 0.6667, 0.3752], ["N", 0.8333, 1.0, 0.3752], ["N", 0.6667, 0.1667, 0.3752], ["N", 0.8333, 0.5, 0.3752], ["N", 0.0, 0.8333, 0.3752], ["N", 1.0, 0.3333, 0.3752], ["H", 0.3333, 1.0, 0.3527], ["H", 0.1667, 0.1667, 0.3527], ["H", 0.3333, 0.5, 0.3527], ["H", 0.5, 0.8333, 0.3527], ["H", 0.6667, 0.6667, 0.3527], ["H", 0.6667, 0.1667, 0.3527], ["H", 0.8333, 0.5, 0.3527], ["H", 0.0, 0.8333, 0.3527], ["H", 1.0, 0.3333, 0.3527], ["Ga", 0.0006, 0.5041, 0.9996], ["Ga", 0.1669, 0.8309, 0.9997], ["Ga", 0.9997, 0.9974, 0.9983], ["Ga", 0.1644, 0.3317, 0.0003], ["Ga", 0.3303, 0.666, 0.0006], ["Ga", 0.3302, 0.1666, 0.0017], ["Ga", 0.4957, 0.4939, 0.0015], ["Ga", 0.6655, 0.834, 0.001], ["Ga", 0.5001, 0.0006, 0.9998], ["Ga", 0.6668, 0.3307, 0.9999], ["Ga", 0.8196, 0.6552, 0.9987], ["Ga", 0.8318, 0.1671, 0.9993], ["N", 0.1659, 0.6673, 0.0147], ["N", 0.3312, 0.9982, 0.014], ["N", 0.162, 0.1639, 0.0145], ["N", 0.3306, 0.4983, 0.0144], ["N", 0.4983, 0.8341, 0.0142], ["N", 0.5001, 0.3301, 0.0147], ["N", 0.6617, 0.6646, 0.0145], ["N", 0.8349, 0.0013, 0.0134], ["N", 0.6663, 0.1651, 0.0142], ["N", 0.8318, 0.498, 0.014], ["N", 0.9946, 0.8261, 0.0119], ["N", 0.9976, 0.3345, 0.0136], ["Ga", 0.1664, 0.6668, 0.0574], ["Ga", 0.3332, 0.9994, 0.0571], ["Ga", 0.1655, 0.1662, 0.0572], ["Ga", 0.3328, 0.4998, 0.0573], ["Ga", 0.4998, 0.8338, 0.0571], ["Ga", 0.5005, 0.3329, 0.0575], ["Ga", 0.6665, 0.6666, 0.0573], ["Ga", 0.8342, 0.0009, 0.0567], ["Ga", 0.6668, 0.1666, 0.0571], ["Ga", 0.8334, 0.5, 0.0569], ["Ga", 0.999, 0.8321, 0.0561], ["Ga", 0.9995, 0.3336, 0.0568], ["N", 0.0, 0.5, 0.0713], ["N", 0.1667, 0.8333, 0.0713], ["N", 0.0, 0.0, 0.0713], ["N", 0.1667, 0.3333, 0.0713], ["N", 0.3333, 0.6667, 0.0713], ["N", 0.3333, 0.1667, 0.0713], ["N", 0.5, 0.5, 0.0713], ["N", 0.6667, 0.8333, 0.0713], ["N", 0.5, 0.0, 0.0713], ["N", 0.6667, 0.3333, 0.0713], ["N", 0.8333, 0.6667, 0.0713], ["N", 0.8333, 0.1667, 0.0713], ["Ga", 0.0, 0.5, 0.1144], ["Ga", 0.1667, 0.8333, 0.1144], ["Ga", 0.0, 0.0, 0.1144], ["Ga", 0.1667, 0.3333, 0.1144], ["Ga", 0.3333, 0.6667, 0.1144], ["Ga", 0.3333, 0.1667, 0.1144], ["Ga", 0.5, 0.5, 0.1144], ["Ga", 0.6667, 0.8333, 0.1144], ["Ga", 0.5, 0.0, 0.1144], ["Ga", 0.6667, 0.3333, 0.1144], ["Ga", 0.8333, 0.6667, 0.1144], ["Ga", 0.8333, 0.1667, 0.1144], ["N", 0.1667, 0.6667, 0.1285], ["N", 0.3333, 1.0, 0.1285], ["N", 0.1667, 0.1667, 0.1285], ["N", 0.3333, 0.5, 0.1285], ["N", 0.5, 0.8333, 0.1285], ["N", 0.5, 0.3333, 0.1285], ["N", 0.6667, 0.6667, 0.1285], ["N", 0.8333, 1.0, 0.1285], ["N", 0.6667, 0.1667, 0.1285], ["N", 0.8333, 0.5, 0.1285], ["N", 0.0, 0.8333, 0.1285], ["N", 1.0, 0.3333, 0.1285], ["Ga", 0.1667, 0.6667, 0.1716], ["Ga", 0.3333, 1.0, 0.1716], ["Ga", 0.1667, 0.1667, 0.1716], ["Ga", 0.3333, 0.5, 0.1716], ["Ga", 0.5, 0.8333, 0.1716], ["Ga", 0.5, 0.3333, 0.1716], ["Ga", 0.6667, 0.6667, 0.1716], ["Ga", 0.8333, 1.0, 0.1716], ["Ga", 0.6667, 0.1667, 0.1716], ["Ga", 0.8333, 0.5, 0.1716], ["Ga", 0.0, 0.8333, 0.1716], ["Ga", 1.0, 0.3333, 0.1716], ["N", 0.0, 0.5, 0.1858], ["N", 0.1667, 0.8333, 0.1858], ["N", 0.0, 0.0, 0.1858], ["N", 0.1667, 0.3333, 0.1858], ["N", 0.3333, 0.6667, 0.1858], ["N", 0.3333, 0.1667, 0.1858], ["N", 0.5, 0.5, 0.1858], ["N", 0.6667, 0.8333, 0.1858], ["N", 0.5, 0.0, 0.1858], ["N", 0.6667, 0.3333, 0.1858], ["N", 0.8333, 0.6667, 0.1858], ["N", 0.8333, 0.1667, 0.1858], ["Ga", 0.0, 0.5, 0.2289], ["Ga", 0.1667, 0.8333, 0.2289], ["Ga", 0.0, 0.0, 0.2289], ["Ga", 0.1667, 0.3333, 0.2289], ["Ga", 0.3333, 0.6667, 0.2289], ["Ga", 0.3333, 0.1667, 0.2289], ["Ga", 0.5, 0.5, 0.2289], ["Ga", 0.6667, 0.8333, 0.2289], ["Ga", 0.5, 0.0, 0.2289], ["Ga", 0.6667, 0.3333, 0.2289], ["Ga", 0.8333, 0.6667, 0.2289], ["Ga", 0.8333, 0.1667, 0.2289], ["N", 0.1667, 0.6667, 0.243], ["N", 0.3333, 1.0, 0.243], ["N", 0.1667, 0.1667, 0.243], ["N", 0.3333, 0.5, 0.243], ["N", 0.5, 0.8333, 0.243], ["N", 0.5, 0.3333, 0.243], ["N", 0.6667, 0.6667, 0.243], ["N", 0.8333, 1.0, 0.243], ["N", 0.6667, 0.1667, 0.243], ["N", 0.8333, 0.5, 0.243], ["N", 0.0, 0.8333, 0.243], ["N", 1.0, 0.3333, 0.243], ["H", 0.3333, 1.0, 0.2654], ["H", 0.1667, 0.1667, 0.2654], ["H", 0.3333, 0.5, 0.2654], ["H", 0.5, 0.8333, 0.2654], ["H", 0.6667, 0.6667, 0.2654], ["H", 0.6667, 0.1667, 0.2654], ["H", 0.8333, 0.5, 0.2654], ["H", 0.0, 0.8333, 0.2654], ["H", 1.0, 0.3333, 0.2654], ["O", 0.3452, 0.1586, 0.6608], ["O", 0.34, 0.6741, 0.7835], ["Dy", 0.3085, 0.5123, 0.748], ["Dy", 0.8257, 0.4833, 0.6864], ["O", 0.2152, 0.1463, 0.7861], ["Dy", 0.3009, 0.4698, 0.876], ["O", 0.3119, 0.1591, 0.9614], ["O", 0.516, 0.5296, 0.9041], ["O", 0.2303, 0.3243, 0.7188], ["O", 0.617, 0.885, 0.7804], ["O", 0.2142, 0.9518, 0.845], ["Dy", 0.4367, 0.8671, 0.7534], ["O", 0.6867, 0.722, 0.8029], ["O", 0.7359, 0.3162, 0.7206], ["O", 0.1755, 0.5468, 0.7152], ["O", 0.6728, 0.3327, 0.9593], ["O", 0.8724, 0.2, 0.6602], ["O", 0.5382, 0.1006, 0.7712], ["O", 0.3312, 0.6697, 0.9604], ["Dy", 0.3307, 0.089, 0.7588], ["O", 0.4742, 0.2681, 0.8271], ["O", 0.1488, 0.3217, 0.96], ["O", 0.1803, 0.8352, 0.9575], ["O", 0.4207, 0.7109, 0.8976], ["O", 0.9436, 0.0245, 0.8502], ["Dy", 0.3925, 0.3512, 0.686], ["O", 0.6419, 0.8444, 0.8484], ["Dy", 0.6176, 0.4055, 0.7474], ["Dy", 0.2277, 0.6968, 0.9218], ["Dy", 0.9686, 0.7767, 0.9351], ["O", 0.8674, 0.3404, 0.9039], ["O", 0.5504, 0.0874, 0.8566], ["O", 0.4903, 0.4803, 0.9609], ["Dy", 0.0783, 0.1628, 0.7531], ["Zr", 0.6971, 0.7755, 0.7537], ["O", 0.1368, 0.0143, 0.7297], ["O", 0.2464, 0.8711, 0.7683], ["O", 0.3114, 0.6757, 0.6589], ["Dy", 0.1986, 0.7895, 0.8154], ["Dy", 0.1901, 0.1952, 0.9266], ["O", 0.7707, 0.6383, 0.7562], ["O", 0.3781, 0.9273, 0.9029], ["Zr", 0.5142, 0.9025, 0.8733], ["Dy", 0.7535, 0.173, 0.7504], ["O", 0.4998, 0.5351, 0.6575], ["Dy", 0.4895, 0.8198, 0.6844], ["Dy", 0.6391, 0.2146, 0.8161], ["O", 0.8364, 0.6457, 0.6563], ["O", 0.1607, 0.8301, 0.6575], ["Dy", 0.0235, 0.8953, 0.8676], ["Zr", 0.166, 0.6906, 0.6884], ["Dy", 0.6722, 0.6662, 0.8722], ["Zr", 0.009, 0.359, 0.9368], ["Zr", 0.3358, 0.0189, 0.9373], ["Zr", 0.906, 0.5189, 0.8731], ["Dy", 0.6948, 0.6795, 0.6794], ["Dy", 0.0726, 0.3529, 0.6884], ["Dy", 0.6647, 0.1752, 0.926], ["O", 0.6729, 0.851, 0.6584], ["Dy", 0.8265, 0.9837, 0.9313], ["O", 0.7849, 0.6244, 0.958], ["Dy", 0.33, 0.3392, 0.8093], ["O", 0.4916, 0.2196, 0.9144], ["O", 0.3903, 0.7992, 0.8373], ["O", 0.9318, 0.187, 0.7227], ["O", 0.7379, 0.5048, 0.8965], ["O", 0.6633, 0.3228, 0.6587], ["O", 0.9959, 0.981, 0.9574], ["O", 0.8341, 0.3366, 0.8457], ["O", 0.83, 0.1744, 0.9576], ["O", 0.1584, 0.4832, 0.9079], ["O", 0.2862, 0.2708, 0.883], ["Dy", 0.007, 0.8048, 0.7498], ["O", 0.4994, 0.0235, 0.9592], ["O", 0.9974, 0.1808, 0.911], ["O", 0.9914, 0.0001, 0.6608], ["O", 0.514, 0.994, 0.6576], ["O", 0.1134, 0.3496, 0.8458], ["O", 0.0152, 0.5055, 0.6622], ["O", 0.4554, 0.4452, 0.7706], ["O", 0.052, 0.5882, 0.8374], ["O", 0.8354, 0.1733, 0.7984], ["O", 0.3334, 0.8585, 0.7087], ["O", 0.7974, 0.8385, 0.7146], ["Zr", 0.6118, 0.4387, 0.932], ["O", 0.4475, 0.5471, 0.838], ["Dy", 0.7979, 0.5998, 0.8043], ["Dy", 0.1582, 0.9917, 0.6824], ["O", 0.852, 0.6663, 0.8517], ["O", 0.8377, 0.8203, 0.9032], ["O", 0.7534, 0.395, 0.7854], ["O", 0.6311, 0.013, 0.7157], ["O", 0.6281, 0.4932, 0.7047], ["Dy", 0.4971, 0.6614, 0.939], ["Dy", 0.8155, 0.9658, 0.8109], ["Dy", 0.3807, 0.1388, 0.8676], ["O", 0.507, 0.7126, 0.7295], ["O", 0.0005, 0.7468, 0.795], ["O", 0.1523, 0.3634, 0.78], ["O", 0.0028, 0.6865, 0.7099], ["O", 0.1661, 0.995, 0.9087], ["O", 0.2064, 0.3306, 0.6583], ["Dy", 0.0129, 0.3985, 0.8114], ["O", 0.0389, 0.6861, 0.8993], ["Zr", 0.4944, 0.721, 0.8142], ["O", 0.8949, 0.9422, 0.768], ["Dy", 0.8301, 0.0251, 0.6878], ["Dy", 0.556, 0.153, 0.6898], ["Dy", 0.9132, 0.1962, 0.8694], ["O", 0.6644, 0.8373, 0.9605], ["O", 0.0213, 0.5209, 0.9589], ["O", 0.4404, 0.2185, 0.7202], ["O", 0.6999, 0.025, 0.8987]]}, "definitions": "The barrier for holes is the channel's valence edge less the insulator's, and that for electrons is the insulator's conduction edge less the channel's. By our own rule, the glass's valence edge passes over one filled level for every 20 anions, which in oxides usually puts it 0.2 to 0.7 eV under the highest, and with nitrogen can put it further. Its conduction edge passes over up to as many empty levels that are spread over fewer than ten atoms.", "run_times": ["r²SCAN and HSE06 on the channel's crystal in our DFT code (4 atoms): 11 s on 16 vCPUs (Intel Xeon).", "melt, quench and vibrations of the glass with PET-MAD, 6 runs (104 atoms): 1,072 to 2,290 s each on 4 vCPUs (AMD EPYC, Intel Xeon).", "r²SCAN relaxation of the glass in our DFT code, 6 runs (104 atoms): 164 to 837 s each on 16 vCPUs (Intel Xeon).", "levels of the glass in our DFT code, once with HSE06 and twice with dielectric-dependent PBE0, 6 runs (104 atoms): 377 to 529 s each on 16 vCPUs (Intel Xeon).", "melt and quench of the insulator on the channel with PET-MAD, 10 runs (281 atoms): 565 to 1,528 s each on 16 vCPUs (AMD EPYC, Intel Xeon).", "r²SCAN relaxation of the stack in our DFT code, 10 runs (371 atoms): 270 to 709 s each on 16 vCPUs (AMD EPYC, Intel Xeon)."]}